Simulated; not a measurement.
{"formula": "Fr2Pu2O7", "space_group": "C2/m", "property": "Bader charges", "method": {"name": "r²SCAN+U (U = 1 eV on Pu), with Bader's analysis of the density", "program": "our DFT code", "known_error": "In our tests on over 100 crystals, our DFT code's and VASP's mean charges of an element differed by 0.01 e in the median, and by about 0.3 e at most, in perchlorates, where our DFT code's match a calculation with all the electrons."}, "notes": ["Sites are numbered by element in the order of the structure's list, and are given only where an element's atoms differ by 0.05 e or more.", "A Bader charge is not an oxidation state: in a salt it's usually smaller, and in an alloy it also counts how the atoms share the space.", "Our own script averages the atoms' charges, and gives any maximum of the density on a bond between two like atoms of a non-metal or metalloid to those atoms.", "The values leave out spin–orbit coupling.", "The remaining notes are on the crystal's structure and ground state.", "Nearly all the compounds of Fr from which the hull is built are copies of like elements' compounds, so a missing competing phase is likelier than usual.", "With spin–orbit coupling a gap in r²SCAN+U is usually too narrow, so it needn't be nearer the real one than the gap without.", "r²SCAN+U can choose the wrong magnetic order, or give one to a crystal that really has none."], "caution": "The crystal's structure or ground state is in some doubt; see the notes after the results.", "values": {"mean_charges_e": {"Fr": 0.91, "Pu": 2.7, "O": -1.03}, "charges_of_unlike_sites_e": {"O1": -1.2, "O2": -0.92, "O3": -0.93, "O4": -1.17}, "mean_basin_volumes_Å3": {"Fr": 38.2, "Pu": 14.5, "O": 16.1}}, "structure": {"cell": {"a": 14.332, "b": 4.419, "c": 7.592, "beta": 114.28}, "sites": [["Fr", "4i", 0.405, 0, 0.6172], ["Pu", "4i", 0.1508, 0, 0.9917], ["O", "2a", 0, 0, 0], ["O", "4i", 0.093, 0, 0.7303], ["O", "4i", 0.2066, 0, 0.2528], ["O", "4i", 0.3124, 0, 0.0027]], "relaxed_in": "r²SCAN+U (U = 1 eV on Pu)", "starting_structure": "a guess, made by putting other elements into another crystal's structure, with its cell estimated from like compounds, by learned potentials and a fit to DFT's volumes"}, "ground_state": {"method": "r²SCAN+U", "program": "our DFT code", "energy_above_hull_meV_per_atom": 0, "magnetic_order": "antiferromagnetic"}, "notes_on_the_results": {"notes": ["The remaining notes are on the crystal's structure and ground state.", "The ground state's moments on plutonium are the spins alone, without the orbital moments that spin–orbit coupling brings. The real moments on plutonium, and their order, may be quite different, or they may vanish.", "An order of the f orbitals strains the crystal by up to 0.4% and shifts atoms by up to 0.03 Å, which is averaged out in the structure that is given."]}, "run_times": {"this_property": ["Our DFT code, r²SCAN+U single point with Bader charges (22 atoms, 120 k-points, spin-polarised): 2.3 min on 16 vCPUs (Intel Xeon)."]}}